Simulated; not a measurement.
{"formula": "AgTaP2O6(P2O7)", "space_group": "P2_12_12_1", "property": "infrared spectrum", "method": {"name": "r²SCAN, from the harmonic vibrations at Γ and the Born charges", "program": "dft", "known_error": "In our tests of r²SCAN on 200 measured infrared and Raman lines of 41 crystals, half of the frequencies were within 1.6% and nine in ten within 7%, soft ones worst, but no intensity was compared with a measurement."}, "notes": ["By symmetry, the optical modes are 57A, seen in Raman spectra alone; and 56B1 + 56B2 + 56B3, seen in both Raman and infrared spectra.", "Only a few kinds of bond are examined in naming a mode's motion, so it may also stretch others.", "The lines are at their harmonic, transverse frequencies. Stability away from Γ wasn't calculated. Intensities are areas, averaged over directions and for a mole of the formula as it's written. A relative one has the largest as 100, and is null where symmetry forbids the line. Brackets give the direction of the field that is absorbed. Only the main shares of the kinetic energy are given.", "The values leave out spin–orbit coupling.", "The remaining notes are on the crystal's structure and ground state.", "r²SCAN puts Cu's and Ag's filled d levels too high, so such a compound's gap is typically 0.8 to 1.5 eV too narrow, and can close.", "With spin–orbit coupling a gap in r²SCAN is usually too narrow, so it needn't be nearer the real one than the gap without."], "caution": "Some of these results are doubtful; see the notes after them.", "structure": {"cell": {"a": 7.098, "b": 8.304, "c": 17.458}, "sites": [["Ag", "4a", 0.2084, 0.2131, 0.4794], ["Ta", "4a", 0.2293, 0.777, 0.7144], ["P", "4a", 0.0651, 0.808, 0.4249], ["P", "4a", 0.0866, 0.3975, 0.9246], ["P", "4a", 0.0993, 0.4002, 0.6611], ["P", "4a", 0.0995, 0.8465, 0.1711], ["O", "4a", 0.0066, 0.2805, 0.9893], ["O", "4a", 0.0147, 0.8413, 0.6476], ["O", "4a", 0.0733, 0.5694, 0.9426], ["O", "4a", 0.0766, 0.3008, 0.2818], ["O", "4a", 0.0708, 0.8527, 0.0878], ["O", "4a", 0.0825, 0.8274, 0.8043], ["O", "4a", 0.1063, 0.2673, 0.1239], ["O", "4a", 0.1073, 0.4109, 0.5775], ["O", "4a", 0.1301, 0.5595, 0.7053], ["O", "4a", 0.1593, 0.9622, 0.4118], ["O", "4a", 0.1749, 0.0024, 0.2085], ["O", "4a", 0.1995, 0.6556, 0.4149], ["O", "4a", 0.2426, 0.7118, 0.1989]], "relaxed_in": "r²SCAN", "starting_structure": "a measured one from the Crystallography Open Database"}, "values": {"infrared_active_lines": 168, "strongest_line_cm-1": 935, "its_intensity_km_per_mol": 2997, "total_intensity_km_per_mol": 20797, "highest_polar_longitudinal_frequency_cm-1": 1336, "lines": [{"frequency_cm-1": 22, "symmetry": "A", "relative_intensity": null, "raman_active": true, "kinetic_energy": "O 37%, Ta 29%, Ag 21%"}, {"frequency_cm-1": 28, "symmetry": "B3 (∥ a)", "relative_intensity": 0, "raman_active": true, "kinetic_energy": "O 57%, Ta 18%"}, {"frequency_cm-1": 34, "symmetry": "B1 (∥ c)", "relative_intensity": 0, "raman_active": true, "kinetic_energy": "O 42%, Ag 31%"}, {"frequency_cm-1": 35, "symmetry": "A", "relative_intensity": null, "raman_active": true, "kinetic_energy": "Ag 56%, O 19%, Ta 17%"}, {"frequency_cm-1": 36, "symmetry": "B2 (∥ b)", "relative_intensity": 0, "raman_active": true, "kinetic_energy": "O 50%, Ag 24%, Ta 20%"}, {"frequency_cm-1": 43, "symmetry": "B3 (∥ a)", "relative_intensity": 0, "raman_active": true, "kinetic_energy": "Ag 57%, O 26%"}, {"frequency_cm-1": 43, "symmetry": "B2 (∥ b)", "relative_intensity": 0, "raman_active": true, "kinetic_energy": "O 46%, Ta 33%"}, {"frequency_cm-1": 48, "symmetry": "A", "relative_intensity": null, "raman_active": true, "kinetic_energy": "Ag 40%, O 35%, P 15%"}, {"frequency_cm-1": 48, "symmetry": "B1 (∥ c)", "relative_intensity": 0, "raman_active": true, "kinetic_energy": "O 39%, P 21%, Ta 20%"}, {"frequency_cm-1": 53, "symmetry": "B3 (∥ a)", "relative_intensity": 0, "raman_active": true, "kinetic_energy": "Ag 47%, O 38%"}, {"frequency_cm-1": 54, "symmetry": "A", "relative_intensity": null, "raman_active": true, "kinetic_energy": "O 59%, Ag 19%"}, {"frequency_cm-1": 56, "symmetry": "B1 (∥ c)", "relative_intensity": 0, "raman_active": true, "kinetic_energy": "O 40%, Ag 25%, P 19%"}, {"frequency_cm-1": 58, "symmetry": "B2 (∥ b)", "relative_intensity": 0, "raman_active": true, "kinetic_energy": "O 52%, Ag 28%"}, {"frequency_cm-1": 62, "symmetry": "B3 (∥ a)", "relative_intensity": 0, "raman_active": true, "kinetic_energy": "Ag 87%"}, {"frequency_cm-1": 64, "symmetry": "B2 (∥ b)", "relative_intensity": 0, "raman_active": true, "kinetic_energy": "Ag 45%, O 32%"}, {"frequency_cm-1": 66, "symmetry": "A", "relative_intensity": null, "raman_active": true, "kinetic_energy": "Ag 67%, O 23%"}, {"frequency_cm-1": 68, "symmetry": "B1 (∥ c)", "relative_intensity": 0, "raman_active": true, "kinetic_energy": "O 58%, Ag 31%"}, {"frequency_cm-1": 69, "symmetry": "B1 (∥ c)", "relative_intensity": 0, "raman_active": true, "kinetic_energy": "O 56%, Ag 19%"}, {"frequency_cm-1": 75, "symmetry": "B2 (∥ b)", "relative_intensity": 0, "raman_active": true, "kinetic_energy": "Ag 58%, O 31%"}, {"frequency_cm-1": 75, "symmetry": "A", "relative_intensity": null, "raman_active": true, "kinetic_energy": "O 36%, Ag 31%, Ta 20%"}, {"frequency_cm-1": 78, "symmetry": "B3 (∥ a)", "relative_intensity": 0, "raman_active": true, "kinetic_energy": "O 48%, Ta 20%, P 19%"}, {"frequency_cm-1": 81, "symmetry": "B1 (∥ c)", "relative_intensity": 0, "raman_active": true, "kinetic_energy": "Ag 69%, O 19%"}, {"frequency_cm-1": 84, "symmetry": "B2 (∥ b)", "relative_intensity": 0, "raman_active": true, "kinetic_energy": "O 41%, Ag 39%"}, {"frequency_cm-1": 86, "symmetry": "B3 (∥ a)", "relative_intensity": 0, "raman_active": true, "kinetic_energy": "O 76%"}, {"frequency_cm-1": 92, "symmetry": "A", "relative_intensity": null, "raman_active": true, "kinetic_energy": "Ag 51%, O 29%"}, {"frequency_cm-1": 95, "symmetry": "B3 (∥ a)", "relative_intensity": 0, "raman_active": true, "kinetic_energy": "Ag 41%, O 34%"}, {"frequency_cm-1": 98, "symmetry": "B1 (∥ c)", "relative_intensity": 0, "raman_active": true, "kinetic_energy": "O 63%, Ag 20%"}, {"frequency_cm-1": 101, "symmetry": "B1 (∥ c)", "relative_intensity": 0, "raman_active": true, "kinetic_energy": "Ag 53%, O 33%"}, {"frequency_cm-1": 101, "symmetry": "B2 (∥ b)", "relative_intensity": 0, "raman_active": true, "kinetic_energy": "Ag 47%, O 38%"}, {"frequency_cm-1": 108, "symmetry": "A", "relative_intensity": null, "raman_active": true, "kinetic_energy": "O 80%"}, {"frequency_cm-1": 109, "symmetry": "B2 (∥ b)", "relative_intensity": 0, "raman_active": true, "kinetic_energy": "O 71%, P 15%"}, {"frequency_cm-1": 115, "symmetry": "B2 (∥ b)", "relative_intensity": 0, "raman_active": true, "kinetic_energy": "O 68%, P 15%"}, {"frequency_cm-1": 115, "symmetry": "B1 (∥ c)", "relative_intensity": 0, "raman_active": true, "kinetic_energy": "O 78%, P 16%"}, {"frequency_cm-1": 116, "symmetry": "A", "relative_intensity": null, "raman_active": true, "kinetic_energy": "O 63%, P 23%"}, {"frequency_cm-1": 116, "symmetry": "B3 (∥ a)", "relative_intensity": 0, "raman_active": true, "kinetic_energy": "O 68%, P 25%"}, {"frequency_cm-1": 124, "symmetry": "B1 (∥ c)", "relative_intensity": 0, "raman_active": true, "kinetic_energy": "O 70%, P 21%"}, {"frequency_cm-1": 125, "symmetry": "A", "relative_intensity": null, "raman_active": true, "kinetic_energy": "O 69%, P 25%"}, {"frequency_cm-1": 130, "symmetry": "B3 (∥ a)", "relative_intensity": 0, "raman_active": true, "kinetic_energy": "O 81%"}, {"frequency_cm-1": 131, "symmetry": "A", "relative_intensity": null, "raman_active": true, "kinetic_energy": "O 84%"}, {"frequency_cm-1": 132, "symmetry": "B2 (∥ b)", "relative_intensity": 0, "raman_active": true, "kinetic_energy": "O 65%, P 18%"}, {"frequency_cm-1": 135, "symmetry": "B3 (∥ a)", "relative_intensity": 0, "raman_active": true, "kinetic_energy": "O 75%"}, {"frequency_cm-1": 139, "symmetry": "A", "relative_intensity": null, "raman_active": true, "kinetic_energy": "O 77%, P 18%"}, {"frequency_cm-1": 141, "symmetry": "B2 (∥ b)", "relative_intensity": 0, "raman_active": true, "kinetic_energy": "O 80%, P 17%"}, {"frequency_cm-1": 148, "symmetry": "B3 (∥ a)", "relative_intensity": 1, "raman_active": true, "kinetic_energy": "O 58%, Ta 21%, P 21%"}, {"frequency_cm-1": 158, "symmetry": "B1 (∥ c)", "relative_intensity": 0, "raman_active": true, "kinetic_energy": "O 80%"}, {"frequency_cm-1": 164, "symmetry": "B2 (∥ b)", "relative_intensity": 0, "raman_active": true, "kinetic_energy": "O 82%"}, {"frequency_cm-1": 165, "symmetry": "B1 (∥ c)", "relative_intensity": 0, "raman_active": true, "kinetic_energy": "O 81%"}, {"frequency_cm-1": 167, "symmetry": "A", "relative_intensity": null, "raman_active": true, "kinetic_energy": "O 65%, P 17%, Ta 17%"}, {"frequency_cm-1": 168, "symmetry": "B2 (∥ b)", "relative_intensity": 0, "raman_active": true, "kinetic_energy": "O 77%"}, {"frequency_cm-1": 169, "symmetry": "A", "relative_intensity": null, "raman_active": true, "kinetic_energy": "O 76%"}, {"frequency_cm-1": 169, "symmetry": "B3 (∥ a)", "relative_intensity": 0, "raman_active": true, "kinetic_energy": "O 84%"}, {"frequency_cm-1": 173, "symmetry": "B1 (∥ c)", "relative_intensity": 0, "raman_active": true, "kinetic_energy": "O 86%"}, {"frequency_cm-1": 177, "symmetry": "B3 (∥ a)", "relative_intensity": 0, "raman_active": true, "kinetic_energy": "O 86%"}, {"frequency_cm-1": 180, "symmetry": "B2 (∥ b)", "relative_intensity": 0, "raman_active": true, "kinetic_energy": "O 83%"}, {"frequency_cm-1": 182, "symmetry": "B3 (∥ a)", "relative_intensity": 1, "raman_active": true, "kinetic_energy": "O 74%"}, {"frequency_cm-1": 187, "symmetry": "B1 (∥ c)", "relative_intensity": 2, "raman_active": true, "kinetic_energy": "O 73%"}, {"frequency_cm-1": 193, "symmetry": "A", "relative_intensity": null, "raman_active": true, "kinetic_energy": "O 68%, Ta 20%"}, {"frequency_cm-1": 197, "symmetry": "A", "relative_intensity": null, "raman_active": true, "kinetic_energy": "O 82%"}, {"frequency_cm-1": 201, "symmetry": "B1 (∥ c)", "relative_intensity": 0, "raman_active": true, "kinetic_energy": "O 65%, Ta 28%"}, {"frequency_cm-1": 201, "symmetry": "B3 (∥ a)", "relative_intensity": 0, "raman_active": true, "kinetic_energy": "O 60%, Ta 30%"}, {"frequency_cm-1": 204, "symmetry": "A", "relative_intensity": null, "raman_active": true, "kinetic_energy": "O 73%"}, {"frequency_cm-1": 206, "symmetry": "B3 (∥ a)", "relative_intensity": 1, "raman_active": true, "kinetic_energy": "O 71%, P 17%"}, {"frequency_cm-1": 206, "symmetry": "B2 (∥ b)", "relative_intensity": 6, "raman_active": true, "kinetic_energy": "O 65%, Ta 22%"}, {"frequency_cm-1": 207, "symmetry": "B1 (∥ c)", "relative_intensity": 3, "raman_active": true, "kinetic_energy": "O 78%"}, {"frequency_cm-1": 211, "symmetry": "B1 (∥ c)", "relative_intensity": 0, "raman_active": true, "kinetic_energy": "O 84%"}, {"frequency_cm-1": 215, "symmetry": "B3 (∥ a)", "relative_intensity": 0, "raman_active": true, "kinetic_energy": "O 90%"}, {"frequency_cm-1": 218, "symmetry": "B2 (∥ b)", "relative_intensity": 2, "raman_active": true, "kinetic_energy": "O 78%, Ta 16%"}, {"frequency_cm-1": 224, "symmetry": "B2 (∥ b)", "relative_intensity": 0, "raman_active": true, "kinetic_energy": "O 63%, Ta 23%"}, {"frequency_cm-1": 229, "symmetry": "A", "relative_intensity": null, "raman_active": true, "kinetic_energy": "O 73%, Ta 23%"}, {"frequency_cm-1": 238, "symmetry": "B3 (∥ a)", "relative_intensity": 7, "raman_active": true, "kinetic_energy": "O 83%, Ta 15%"}, {"frequency_cm-1": 240, "symmetry": "B1 (∥ c)", "relative_intensity": 2, "raman_active": true, "kinetic_energy": "O 75%, Ta 20%"}, {"frequency_cm-1": 250, "symmetry": "A", "relative_intensity": null, "raman_active": true, "kinetic_energy": "O 73%, Ta 18%"}, {"frequency_cm-1": 254, "symmetry": "B2 (∥ b)", "relative_intensity": 0, "raman_active": true, "kinetic_energy": "O 78%"}, {"frequency_cm-1": 254, "symmetry": "B1 (∥ c)", "relative_intensity": 3, "raman_active": true, "kinetic_energy": "O 75%"}, {"frequency_cm-1": 255, "symmetry": "B3 (∥ a)", "relative_intensity": 3, "raman_active": true, "kinetic_energy": "O 75%, Ta 17%"}, {"frequency_cm-1": 261, "symmetry": "A", "relative_intensity": null, "raman_active": true, "kinetic_energy": "O 80%"}, {"frequency_cm-1": 262, "symmetry": "B2 (∥ b)", "relative_intensity": 3, "raman_active": true, "kinetic_energy": "O 72%, Ta 18%"}, {"frequency_cm-1": 266, "symmetry": "B1 (∥ c)", "relative_intensity": 2, "raman_active": true, "kinetic_energy": "O 69%, Ta 20%"}, {"frequency_cm-1": 273, "symmetry": "B3 (∥ a)", "relative_intensity": 3, "raman_active": true, "kinetic_energy": "O 75%, P 18%"}, {"frequency_cm-1": 280, "symmetry": "A", "relative_intensity": null, "raman_active": true, "kinetic_energy": "O 88%"}, {"frequency_cm-1": 283, "symmetry": "B2 (∥ b)", "relative_intensity": 10, "raman_active": true, "kinetic_energy": "O 81%"}, {"frequency_cm-1": 286, "symmetry": "A", "relative_intensity": null, "raman_active": true, "kinetic_energy": "O 80%"}, {"frequency_cm-1": 286, "symmetry": "B2 (∥ b)", "relative_intensity": 4, "raman_active": true, "kinetic_energy": "O 86%"}, {"frequency_cm-1": 288, "symmetry": "B1 (∥ c)", "relative_intensity": 4, "raman_active": true, "kinetic_energy": "O 81%"}, {"frequency_cm-1": 291, "symmetry": "B3 (∥ a)", "relative_intensity": 0, "raman_active": true, "kinetic_energy": "O 89%"}, {"frequency_cm-1": 291, "symmetry": "A", "relative_intensity": null, "raman_active": true, "kinetic_energy": "O 88%"}, {"frequency_cm-1": 294, "symmetry": "B1 (∥ c)", "relative_intensity": 2, "raman_active": true, "kinetic_energy": "O 83%"}, {"frequency_cm-1": 295, "symmetry": "B2 (∥ b)", "relative_intensity": 1, "raman_active": true, "kinetic_energy": "O 92%"}, {"frequency_cm-1": 305, "symmetry": "B3 (∥ a)", "relative_intensity": 5, "raman_active": true, "kinetic_energy": "O 67%, Ta 18%, P 15%"}, {"frequency_cm-1": 306, "symmetry": "B2 (∥ b)", "relative_intensity": 0, "raman_active": true, "kinetic_energy": "O 88%"}, {"frequency_cm-1": 310, "symmetry": "A", "relative_intensity": null, "raman_active": true, "kinetic_energy": "O 85%"}, {"frequency_cm-1": 320, "symmetry": "B2 (∥ b)", "relative_intensity": 0, "raman_active": true, "kinetic_energy": "O 87%"}, {"frequency_cm-1": 321, "symmetry": "A", "relative_intensity": null, "raman_active": true, "kinetic_energy": "O 87%"}, {"frequency_cm-1": 322, "symmetry": "B3 (∥ a)", "relative_intensity": 0, "raman_active": true, "kinetic_energy": "O 89%"}, {"frequency_cm-1": 322, "symmetry": "B1 (∥ c)", "relative_intensity": 0, "raman_active": true, "kinetic_energy": "O 87%"}, {"frequency_cm-1": 326, "symmetry": "B3 (∥ a)", "relative_intensity": 1, "raman_active": true, "kinetic_energy": "O 81%"}, {"frequency_cm-1": 327, "symmetry": "B1 (∥ c)", "relative_intensity": 0, "raman_active": true, "kinetic_energy": "O 81%"}, {"frequency_cm-1": 335, "symmetry": "B2 (∥ b)", "relative_intensity": 0, "raman_active": true, "kinetic_energy": "O 83%, P 16%"}, {"frequency_cm-1": 335, "symmetry": "A", "relative_intensity": null, "raman_active": true, "kinetic_energy": "O 87%"}, {"frequency_cm-1": 343, "symmetry": "B1 (∥ c)", "relative_intensity": 0, "raman_active": true, "kinetic_energy": "O 87%"}, {"frequency_cm-1": 345, "symmetry": "A", "relative_intensity": null, "raman_active": true, "kinetic_energy": "O 88%"}, {"frequency_cm-1": 347, "symmetry": "B2 (∥ b)", "relative_intensity": 0, "raman_active": true, "kinetic_energy": "O 85%"}, {"frequency_cm-1": 351, "symmetry": "B3 (∥ a)", "relative_intensity": 2, "raman_active": true, "kinetic_energy": "O 84%"}, {"frequency_cm-1": 368, "symmetry": "B1 (∥ c)", "relative_intensity": 2, "raman_active": true, "kinetic_energy": "O 87%"}, {"frequency_cm-1": 370, "symmetry": "B3 (∥ a)", "relative_intensity": 0, "raman_active": true, "kinetic_energy": "O 89%"}, {"frequency_cm-1": 377, "symmetry": "B1 (∥ c)", "relative_intensity": 0, "raman_active": true, "kinetic_energy": "O 90%"}, {"frequency_cm-1": 378, "symmetry": "B2 (∥ b)", "relative_intensity": 2, "raman_active": true, "kinetic_energy": "O 87%"}, {"frequency_cm-1": 387, "symmetry": "B3 (∥ a)", "relative_intensity": 3, "raman_active": true, "kinetic_energy": "O 83%"}, {"frequency_cm-1": 389, "symmetry": "A", "relative_intensity": null, "raman_active": true, "kinetic_energy": "O 91%"}, {"frequency_cm-1": 391, "symmetry": "B2 (∥ b)", "relative_intensity": 0, "raman_active": true, "kinetic_energy": "O 93%"}, {"frequency_cm-1": 392, "symmetry": "B1 (∥ c)", "relative_intensity": 1, "raman_active": true, "kinetic_energy": "O 88%"}, {"frequency_cm-1": 401, "symmetry": "B3 (∥ a)", "relative_intensity": 0, "raman_active": true, "kinetic_energy": "O 94%"}, {"frequency_cm-1": 405, "symmetry": "B1 (∥ c)", "relative_intensity": 0, "raman_active": true, "kinetic_energy": "O 96%"}, {"frequency_cm-1": 407, "symmetry": "A", "relative_intensity": null, "raman_active": true, "kinetic_energy": "O 96%"}, {"frequency_cm-1": 408, "symmetry": "B2 (∥ b)", "relative_intensity": 0, "raman_active": true, "kinetic_energy": "O 98%"}, {"frequency_cm-1": 411, "symmetry": "A", "relative_intensity": null, "raman_active": true, "kinetic_energy": "O 82%, P 17%"}, {"frequency_cm-1": 415, "symmetry": "B3 (∥ a)", "relative_intensity": 5, "raman_active": true, "kinetic_energy": "O 82%, P 17%"}, {"frequency_cm-1": 425, "symmetry": "A", "relative_intensity": null, "raman_active": true, "kinetic_energy": "O 90%"}, {"frequency_cm-1": 430, "symmetry": "B3 (∥ a)", "relative_intensity": 0, "raman_active": true, "kinetic_energy": "O 90%"}, {"frequency_cm-1": 442, "symmetry": "B1 (∥ c)", "relative_intensity": 4, "raman_active": true, "kinetic_energy": "O 86%"}, {"frequency_cm-1": 444, "symmetry": "B2 (∥ b)", "relative_intensity": 3, "raman_active": true, "kinetic_energy": "O 83%, P 16%"}, {"frequency_cm-1": 448, "symmetry": "B3 (∥ a)", "relative_intensity": 6, "raman_active": true, "kinetic_energy": "O 72%, P 28%"}, {"frequency_cm-1": 449, "symmetry": "B2 (∥ b)", "relative_intensity": 1, "raman_active": true, "kinetic_energy": "O 91%"}, {"frequency_cm-1": 450, "symmetry": "A", "relative_intensity": null, "raman_active": true, "kinetic_energy": "O 83%, P 16%"}, {"frequency_cm-1": 452, "symmetry": "B1 (∥ c)", "relative_intensity": 2, "raman_active": true, "kinetic_energy": "O 87%"}, {"frequency_cm-1": 453, "symmetry": "A", "relative_intensity": null, "raman_active": true, "kinetic_energy": "O 78%, P 21%"}, {"frequency_cm-1": 458, "symmetry": "B3 (∥ a)", "relative_intensity": 6, "raman_active": true, "kinetic_energy": "O 92%"}, {"frequency_cm-1": 476, "symmetry": "B1 (∥ c)", "relative_intensity": 3, "raman_active": true, "kinetic_energy": "O 69%, P 31%"}, {"frequency_cm-1": 480, "symmetry": "B2 (∥ b)", "relative_intensity": 0, "raman_active": true, "kinetic_energy": "O 64%, P 35%"}, {"frequency_cm-1": 485, "symmetry": "A", "relative_intensity": null, "raman_active": true, "kinetic_energy": "O 66%, P 33%"}, {"frequency_cm-1": 490, "symmetry": "B3 (∥ a)", "relative_intensity": 4, "raman_active": true, "kinetic_energy": "O 65%, P 35%"}, {"frequency_cm-1": 495, "symmetry": "B1 (∥ c)", "relative_intensity": 0, "raman_active": true, "kinetic_energy": "O 70%, P 30%"}, {"frequency_cm-1": 495, "symmetry": "B2 (∥ b)", "relative_intensity": 15, "raman_active": true, "kinetic_energy": "O 67%, P 32%"}, {"frequency_cm-1": 510, "symmetry": "A", "relative_intensity": null, "raman_active": true, "kinetic_energy": "O 60%, P 40%"}, {"frequency_cm-1": 511, "symmetry": "B2 (∥ b)", "relative_intensity": 0, "raman_active": true, "kinetic_energy": "O 68%, P 32%"}, {"frequency_cm-1": 511, "symmetry": "B1 (∥ c)", "relative_intensity": 2, "raman_active": true, "kinetic_energy": "O 63%, P 35%"}, {"frequency_cm-1": 513, "symmetry": "B3 (∥ a)", "relative_intensity": 2, "raman_active": true, "kinetic_energy": "O 69%, P 31%"}, {"frequency_cm-1": 540, "symmetry": "A", "relative_intensity": null, "raman_active": true, "kinetic_energy": "O 67%, P 30%"}, {"frequency_cm-1": 542, "symmetry": "B2 (∥ b)", "relative_intensity": 1, "raman_active": true, "kinetic_energy": "O 60%, P 35%"}, {"frequency_cm-1": 543, "symmetry": "B1 (∥ c)", "relative_intensity": 0, "raman_active": true, "kinetic_energy": "O 55%, P 40%"}, {"frequency_cm-1": 543, "symmetry": "B3 (∥ a)", "relative_intensity": 6, "raman_active": true, "kinetic_energy": "O 56%, P 39%"}, {"frequency_cm-1": 550, "symmetry": "A", "relative_intensity": null, "raman_active": true, "kinetic_energy": "O 64%, P 35%"}, {"frequency_cm-1": 550, "symmetry": "B3 (∥ a)", "relative_intensity": 1, "raman_active": true, "kinetic_energy": "O 65%, P 33%"}, {"frequency_cm-1": 563, "symmetry": "B1 (∥ c)", "relative_intensity": 5, "raman_active": true, "kinetic_energy": "O 67%, P 32%"}, {"frequency_cm-1": 566, "symmetry": "A", "relative_intensity": null, "raman_active": true, "kinetic_energy": "O 64%, P 33%"}, {"frequency_cm-1": 567, "symmetry": "B3 (∥ a)", "relative_intensity": 0, "raman_active": true, "kinetic_energy": "O 66%, P 32%"}, {"frequency_cm-1": 568, "symmetry": "B2 (∥ b)", "relative_intensity": 0, "raman_active": true, "kinetic_energy": "O 68%, P 32%"}, {"frequency_cm-1": 580, "symmetry": "B1 (∥ c)", "relative_intensity": 0, "raman_active": true, "kinetic_energy": "O 61%, P 36%"}, {"frequency_cm-1": 581, "symmetry": "B2 (∥ b)", "relative_intensity": 0, "raman_active": true, "kinetic_energy": "O 59%, P 40%"}, {"frequency_cm-1": 584, "symmetry": "B3 (∥ a)", "relative_intensity": 0, "raman_active": true, "kinetic_energy": "O 58%, P 40%"}, {"frequency_cm-1": 585, "symmetry": "B1 (∥ c)", "relative_intensity": 0, "raman_active": true, "kinetic_energy": "O 67%, P 32%"}, {"frequency_cm-1": 588, "symmetry": "A", "relative_intensity": null, "raman_active": true, "kinetic_energy": "O 52%, P 43%"}, {"frequency_cm-1": 590, "symmetry": "B2 (∥ b)", "relative_intensity": 0, "raman_active": true, "kinetic_energy": "O 60%, P 36%"}, {"frequency_cm-1": 592, "symmetry": "B2 (∥ b)", "relative_intensity": 0, "raman_active": true, "kinetic_energy": "O 58%, P 39%"}, {"frequency_cm-1": 592, "symmetry": "A", "relative_intensity": null, "raman_active": true, "kinetic_energy": "O 60%, P 38%"}, {"frequency_cm-1": 593, "symmetry": "B1 (∥ c)", "relative_intensity": 3, "raman_active": true, "kinetic_energy": "O 54%, P 43%"}, {"frequency_cm-1": 597, "symmetry": "B3 (∥ a)", "relative_intensity": 0, "raman_active": true, "kinetic_energy": "O 56%, P 41%"}, {"frequency_cm-1": 618, "symmetry": "A", "relative_intensity": null, "raman_active": true, "kinetic_energy": "O 57%, P 39%"}, {"frequency_cm-1": 619, "symmetry": "B2 (∥ b)", "relative_intensity": 0, "raman_active": true, "kinetic_energy": "O 57%, P 39%"}, {"frequency_cm-1": 620, "symmetry": "B1 (∥ c)", "relative_intensity": 3, "raman_active": true, "kinetic_energy": "O 59%, P 38%"}, {"frequency_cm-1": 624, "symmetry": "B3 (∥ a)", "relative_intensity": 0, "raman_active": true, "kinetic_energy": "O 60%, P 37%"}, {"frequency_cm-1": 681, "symmetry": "A", "relative_intensity": null, "raman_active": true, "kinetic_energy": "O 52%, P 48%"}, {"frequency_cm-1": 681, "symmetry": "B3 (∥ a)", "relative_intensity": 0, "raman_active": true, "kinetic_energy": "O 51%, P 48%"}, {"frequency_cm-1": 705, "symmetry": "B1 (∥ c)", "relative_intensity": 4, "raman_active": true, "kinetic_energy": "P 66%, O 33%"}, {"frequency_cm-1": 709, "symmetry": "B2 (∥ b)", "relative_intensity": 0, "raman_active": true, "kinetic_energy": "P 66%, O 33%"}, {"frequency_cm-1": 730, "symmetry": "B2 (∥ b)", "relative_intensity": 0, "raman_active": true, "kinetic_energy": "P 64%, O 36%"}, {"frequency_cm-1": 730, "symmetry": "A", "relative_intensity": null, "raman_active": true, "kinetic_energy": "P 64%, O 36%"}, {"frequency_cm-1": 731, "symmetry": "B2 (∥ b)", "relative_intensity": 3, "raman_active": true, "kinetic_energy": "P 53%, O 47%"}, {"frequency_cm-1": 732, "symmetry": "B1 (∥ c)", "relative_intensity": 0, "raman_active": true, "kinetic_energy": "P 53%, O 46%"}, {"frequency_cm-1": 740, "symmetry": "B1 (∥ c)", "relative_intensity": 2, "raman_active": true, "kinetic_energy": "P 62%, O 38%"}, {"frequency_cm-1": 742, "symmetry": "B3 (∥ a)", "relative_intensity": 0, "raman_active": true, "kinetic_energy": "P 62%, O 37%"}, {"frequency_cm-1": 790, "symmetry": "A", "relative_intensity": null, "raman_active": true, "kinetic_energy": "P 77%, O 23%", "motion": "stretches P–O"}, {"frequency_cm-1": 790, "symmetry": "B3 (∥ a)", "relative_intensity": 0, "raman_active": true, "kinetic_energy": "P 77%, O 23%", "motion": "stretches P–O"}, {"frequency_cm-1": 911, "symmetry": "A", "relative_intensity": null, "raman_active": true, "kinetic_energy": "O 83%, P 17%", "motion": "stretches P–O"}, {"frequency_cm-1": 912, "symmetry": "B2 (∥ b)", "relative_intensity": 32, "raman_active": true, "kinetic_energy": "O 83%, P 17%", "motion": "stretches P–O"}, {"frequency_cm-1": 914, "symmetry": "B3 (∥ a)", "relative_intensity": 2, "raman_active": true, "kinetic_energy": "O 85%", "motion": "stretches P–O"}, {"frequency_cm-1": 914, "symmetry": "A", "relative_intensity": null, "raman_active": true, "kinetic_energy": "O 86%", "motion": "stretches P–O"}, {"frequency_cm-1": 915, "symmetry": "B3 (∥ a)", "relative_intensity": 48, "raman_active": true, "kinetic_energy": "O 83%, P 17%", "motion": "stretches P–O"}, {"frequency_cm-1": 915, "symmetry": "B1 (∥ c)", "relative_intensity": 0, "raman_active": true, "kinetic_energy": "O 82%, P 18%", "motion": "stretches P–O"}, {"frequency_cm-1": 935, "symmetry": "B3 (∥ a)", "relative_intensity": 100, "raman_active": true, "kinetic_energy": "O 68%, P 31%", "motion": "stretches P–O"}, {"frequency_cm-1": 935, "symmetry": "B1 (∥ c)", "relative_intensity": 0, "raman_active": true, "kinetic_energy": "O 69%, P 31%", "motion": "stretches P–O"}, {"frequency_cm-1": 936, "symmetry": "A", "relative_intensity": null, "raman_active": true, "kinetic_energy": "O 69%, P 31%", "motion": "stretches P–O"}, {"frequency_cm-1": 936, "symmetry": "B2 (∥ b)", "relative_intensity": 81, "raman_active": true, "kinetic_energy": "O 68%, P 32%", "motion": "stretches P–O"}, {"frequency_cm-1": 954, "symmetry": "A", "relative_intensity": null, "raman_active": true, "kinetic_energy": "O 74%, P 26%", "motion": "stretches P–O"}, {"frequency_cm-1": 954, "symmetry": "B2 (∥ b)", "relative_intensity": 8, "raman_active": true, "kinetic_energy": "O 74%, P 26%", "motion": "stretches P–O"}, {"frequency_cm-1": 960, "symmetry": "B1 (∥ c)", "relative_intensity": 78, "raman_active": true, "kinetic_energy": "O 73%, P 27%", "motion": "stretches P–O"}, {"frequency_cm-1": 974, "symmetry": "B2 (∥ b)", "relative_intensity": 12, "raman_active": true, "kinetic_energy": "O 76%, P 24%", "motion": "stretches P–O"}, {"frequency_cm-1": 975, "symmetry": "B1 (∥ c)", "relative_intensity": 10, "raman_active": true, "kinetic_energy": "O 76%, P 24%", "motion": "stretches P–O"}, {"frequency_cm-1": 984, "symmetry": "B3 (∥ a)", "relative_intensity": 26, "raman_active": true, "kinetic_energy": "O 74%, P 26%", "motion": "stretches P–O"}, {"frequency_cm-1": 985, "symmetry": "A", "relative_intensity": null, "raman_active": true, "kinetic_energy": "O 74%, P 26%", "motion": "stretches P–O"}, {"frequency_cm-1": 1036, "symmetry": "B2 (∥ b)", "relative_intensity": 1, "raman_active": true, "kinetic_energy": "O 74%, P 26%", "motion": "stretches P–O"}, {"frequency_cm-1": 1065, "symmetry": "B3 (∥ a)", "relative_intensity": 0, "raman_active": true, "kinetic_energy": "O 75%, P 25%", "motion": "stretches P–O"}, {"frequency_cm-1": 1080, "symmetry": "A", "relative_intensity": null, "raman_active": true, "kinetic_energy": "O 81%, P 19%", "motion": "stretches P–O"}, {"frequency_cm-1": 1085, "symmetry": "B1 (∥ c)", "relative_intensity": 12, "raman_active": true, "kinetic_energy": "O 84%, P 16%", "motion": "stretches P–O"}, {"frequency_cm-1": 1088, "symmetry": "B1 (∥ c)", "relative_intensity": 4, "raman_active": true, "kinetic_energy": "O 86%", "motion": "stretches P–O"}, {"frequency_cm-1": 1092, "symmetry": "B2 (∥ b)", "relative_intensity": 4, "raman_active": true, "kinetic_energy": "O 86%", "motion": "stretches P–O"}, {"frequency_cm-1": 1092, "symmetry": "B3 (∥ a)", "relative_intensity": 0, "raman_active": true, "kinetic_energy": "O 99%", "motion": "stretches P–O"}, {"frequency_cm-1": 1093, "symmetry": "A", "relative_intensity": null, "raman_active": true, "kinetic_energy": "O 97%", "motion": "stretches P–O"}, {"frequency_cm-1": 1099, "symmetry": "A", "relative_intensity": null, "raman_active": true, "kinetic_energy": "O 96%", "motion": "stretches P–O"}, {"frequency_cm-1": 1099, "symmetry": "B2 (∥ b)", "relative_intensity": 2, "raman_active": true, "kinetic_energy": "O 96%", "motion": "stretches P–O"}, {"frequency_cm-1": 1099, "symmetry": "B3 (∥ a)", "relative_intensity": 2, "raman_active": true, "kinetic_energy": "O 95%", "motion": "stretches P–O"}, {"frequency_cm-1": 1102, "symmetry": "B1 (∥ c)", "relative_intensity": 2, "raman_active": true, "kinetic_energy": "O 94%", "motion": "stretches P–O"}, {"frequency_cm-1": 1109, "symmetry": "B2 (∥ b)", "relative_intensity": 3, "raman_active": true, "kinetic_energy": "O 87%", "motion": "stretches P–O"}, {"frequency_cm-1": 1110, "symmetry": "B1 (∥ c)", "relative_intensity": 0, "raman_active": true, "kinetic_energy": "O 89%", "motion": "stretches P–O"}, {"frequency_cm-1": 1117, "symmetry": "B3 (∥ a)", "relative_intensity": 0, "raman_active": true, "kinetic_energy": "O 87%", "motion": "stretches P–O"}, {"frequency_cm-1": 1166, "symmetry": "B2 (∥ b)", "relative_intensity": 0, "raman_active": true, "kinetic_energy": "O 86%", "motion": "stretches P–O"}, {"frequency_cm-1": 1175, "symmetry": "A", "relative_intensity": null, "raman_active": true, "kinetic_energy": "O 84%, P 16%", "motion": "stretches P–O"}, {"frequency_cm-1": 1199, "symmetry": "B1 (∥ c)", "relative_intensity": 1, "raman_active": true, "kinetic_energy": "O 77%, P 23%", "motion": "stretches P–O"}, {"frequency_cm-1": 1213, "symmetry": "B3 (∥ a)", "relative_intensity": 0, "raman_active": true, "kinetic_energy": "O 77%, P 23%", "motion": "stretches P–O"}, {"frequency_cm-1": 1249, "symmetry": "A", "relative_intensity": null, "raman_active": true, "kinetic_energy": "O 59%, P 41%", "motion": "stretches P–O"}, {"frequency_cm-1": 1250, "symmetry": "B1 (∥ c)", "relative_intensity": 19, "raman_active": true, "kinetic_energy": "O 59%, P 41%", "motion": "stretches P–O"}, {"frequency_cm-1": 1250, "symmetry": "B3 (∥ a)", "relative_intensity": 0, "raman_active": true, "kinetic_energy": "O 58%, P 42%", "motion": "stretches P–O"}, {"frequency_cm-1": 1257, "symmetry": "B2 (∥ b)", "relative_intensity": 2, "raman_active": true, "kinetic_energy": "O 59%, P 41%", "motion": "stretches P–O"}, {"frequency_cm-1": 1270, "symmetry": "A", "relative_intensity": null, "raman_active": true, "kinetic_energy": "O 58%, P 42%", "motion": "stretches P–O"}, {"frequency_cm-1": 1271, "symmetry": "B3 (∥ a)", "relative_intensity": 5, "raman_active": true, "kinetic_energy": "O 58%, P 42%", "motion": "stretches P–O"}, {"frequency_cm-1": 1273, "symmetry": "B2 (∥ b)", "relative_intensity": 4, "raman_active": true, "kinetic_energy": "O 59%, P 41%", "motion": "stretches P–O"}, {"frequency_cm-1": 1278, "symmetry": "B1 (∥ c)", "relative_intensity": 20, "raman_active": true, "kinetic_energy": "O 59%, P 41%", "motion": "stretches P–O"}, {"frequency_cm-1": 1287, "symmetry": "B1 (∥ c)", "relative_intensity": 6, "raman_active": true, "kinetic_energy": "O 59%, P 41%", "motion": "stretches P–O"}, {"frequency_cm-1": 1288, "symmetry": "A", "relative_intensity": null, "raman_active": true, "kinetic_energy": "O 59%, P 41%", "motion": "stretches P–O"}, {"frequency_cm-1": 1290, "symmetry": "B2 (∥ b)", "relative_intensity": 29, "raman_active": true, "kinetic_energy": "O 58%, P 42%", "motion": "stretches P–O"}, {"frequency_cm-1": 1298, "symmetry": "B1 (∥ c)", "relative_intensity": 2, "raman_active": true, "kinetic_energy": "O 59%, P 41%", "motion": "stretches P–O"}, {"frequency_cm-1": 1302, "symmetry": "B3 (∥ a)", "relative_intensity": 2, "raman_active": true, "kinetic_energy": "O 59%, P 41%", "motion": "stretches P–O"}, {"frequency_cm-1": 1329, "symmetry": "B2 (∥ b)", "relative_intensity": 0, "raman_active": true, "kinetic_energy": "O 58%, P 42%", "motion": "stretches P–O"}, {"frequency_cm-1": 1335, "symmetry": "B3 (∥ a)", "relative_intensity": 0, "raman_active": true, "kinetic_energy": "O 57%, P 43%", "motion": "stretches P–O"}, {"frequency_cm-1": 1336, "symmetry": "A", "relative_intensity": null, "raman_active": true, "kinetic_energy": "O 58%, P 42%", "motion": "stretches P–O"}]}, "ground_state": {"method": "r²SCAN", "program": "dft", "energy_above_hull_meV_per_atom": 0, "magnetic_order": "none"}, "notes_on_the_results": {"notes": ["The second strongest line, at 936 cm⁻¹, is 81% as strong as the strongest, so a small error could make them change places.", "The Born charges, as means over directions and each element's atoms, are 1.42 for Ag, 6.94 for Ta, 4.12 for P and −1.91 for O. A line's dipole needn't follow from the mean Born charges, since their principal values run from 3.17 to 5.10 for P and from −5.08 to −0.92 for O.", "The lowest vibration at Γ, at 22 cm⁻¹, is too near zero to tell whether the crystal would distort.", "The remaining notes are on the crystal's structure and ground state.", "The ground state's band edges weren't searched for again with spin–orbit coupling, so its gap with that may be too wide."]}, "run_times": {"this_property": ["r²SCAN DFPT Γ-point phonons, permittivity and Born charges with their ground state (76 atoms, 18 k-points, further k-points of its own for the field's response): 22 s on one H100 GPU."]}}